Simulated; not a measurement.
{"formula": "RhPtP", "space_group": "Pcca", "property": "electric field gradients and quadrupole couplings", "method": {"name": "r²SCAN", "program": "dft", "known_error": "In our tests on 74 crystals, 83 quadrupole couplings of various elements lay typically 10% from the measured ones, and within 25% four times in five, though small ones can be far off."}, "notes": ["The gradients are for atoms at rest. Vzz is the tensor's principal value of largest size.", "Spin–orbit coupling is left out, which can move the gradients at and beside Pt. In our tests it moved some heavy elements' by next to nothing, and Bi's in Bi₂Se₃ by over half."], "caution": "Some of these results are doubtful; see the notes after them.", "structure": {"cell": {"a": 5.725, "b": 5.54, "c": 5.554}, "sites": [["Rh", "4d", 0.25, 0, 0.0016], ["Pt", "4e", 0.25, 0.5, 0.4765], ["P", "4c", 0, 0.2298, 0.25]], "relaxed_in": "r²SCAN", "starting_structure": "a calculated one from the Alexandria database"}, "values": {"sites": {"Rh": {"Vzz_1e21_V_per_m2": -1.32, "asymmetry": 0.36}, "Pt": {"Vzz_1e21_V_per_m2": null}, "P": {"Vzz_1e21_V_per_m2": -1.48, "asymmetry": 0.24, "Vzz_axis": "at 75° to its shortest bond (to Rh)"}}}, "ground_state": {"method": "r²SCAN", "program": "dft", "energy_above_hull_meV_per_atom": 72, "magnetic_order": "none"}, "notes_on_the_results": {"notes": ["In 10²¹ V/m², Vzz comes out as −3.82 (asymmetry 0.54) at Pt. That isn't given as a value, since it's what is left of large parts that cancel, on which our codes have disagreed.", "By Löwdin's projections, P's p orbital along the axis of Vzz holds 1.19 electrons, and the two across it 1.16 each on average. These counts move charge from anions to cations, so they compare only between sites with like neighbours, and to about 0.03 electron. In our tests an imbalance of under 0.2 electron followed the gradient poorly.", "At Rh, a coarser mesh of k-points may change the gradient by up to a quarter, or by 0.04 × 10²¹ V/m² where it is small."]}, "run_times": {"this_property": ["r²SCAN single point with electric field gradients (12 atoms, 1,024 k-points): 20 s on 16 vCPUs (Intel Xeon).", "r²SCAN single point with electric field gradients (12 atoms, 490 k-points): 40 s on 4 vCPUs (Intel Xeon).", "r²SCAN single point (12 atoms, 490 k-points): 62 s on 4 vCPUs (Intel Xeon).", "Together these used 12 vCPU-minutes."]}}